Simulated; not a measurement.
{"formula": "HfCu4Si2", "space_group": "P4_2/mnm", "property": "orbital make-up of the electronic states", "method": {"name": "r²SCAN, with Löwdin's projections of the states", "program": "our DFT code", "known_error": "In our tests on 61 crystals, our DFT code and VASP agreed within 0.05 eV on a centre and 1 point on a share nine times in ten, but another choice of orbitals often changes a share by 10 to 60% of itself, and typically moves a centre by 0.1 eV, or by 0.3 for an early metal's d and 0.7 for a metal's p."}, "notes": ["Our DFT code projects the states on free atoms' orbitals, made orthogonal by Löwdin's method, and our own script averages over energy, so counts and shares are approximate.", "A shell's centre is the mean energy of the middle 80% of its filled states, over all its element's atoms, and its marks are the means around their 10% and 90% points. Its count includes its share of the bonds, so a formally empty shell has one too.", "Energies are from the Fermi level, and states are counted down to −12 eV, or −17 for Hf 5d and Si 3p. A shell may have gaps between its marks, so its centre is a mean and needn't be a level. Weight in a distant band can pull a mark far out, and the centre too.", "Densities of states are of both spins, and are converged to about 5%, except beside narrow peaks and in dips. Those at the Fermi level are averaged over about 0.1 eV, so beside a steep edge they take in its tail.", "The rest of the states lies in shells that aren't named, such as most elements' outer s, or in no orbital, as between the atoms. Most metals' empty p shells aren't projected on, so their neighbours' counts and shares take in part of that weight.", "These states are calculated without spin–orbit coupling, which would split Hf 5d."], "values": {"filled_shells": {"Hf 5d": {"electrons_per_atom": 3.3, "centre_eV": -2.75, "lower_mark_eV": -7.7, "upper_mark_eV": -0.4}, "Cu 3d": {"electrons_per_atom": 9.7, "centre_eV": -3.87, "lower_mark_eV": -5.3, "upper_mark_eV": -2.5}, "Si 3p": {"electrons_per_atom": 3.4, "centre_eV": -4.07, "lower_mark_eV": -6.9, "upper_mark_eV": -1.0}}, "states_at_the_fermi_level_per_eV_per_atom": 0.32, "mean_states_per_eV_per_atom_in_ranges_from_the_fermi_level": {"−1.5 to 0 eV": 0.41, "−0.3 to 0 eV": 0.29, "0 to 0.3 eV": 0.32, "0 to 1.5 eV": 0.21}, "shares_at_the_fermi_level_percent": {"Hf 5d": 39, "Si 3p": 24, "Cu 3d": 19, "the rest": 18}, "states_at_the_fermi_level_per_eV_per_atom_of_its_element": {"Hf 5d": 0.89, "Cu 3d": 0.11, "Si 3p": 0.27}}, "structure": {"cell": {"a": 7.002, "c": 3.787}, "sites": [["Hf", "2a", 0, 0, 0], ["Cu", "8i", 0.1559, 0.5939, 0], ["Si", "4f", 0.2858, 0.2858, 0]], "relaxed_in": "r²SCAN", "starting_structure": "a calculated one from the Alexandria database"}, "ground_state": {"method": "r²SCAN", "program": "our DFT code", "energy_above_hull_meV_per_atom": 0, "magnetic_order": "none"}, "notes_on_the_results": {"notes": ["Within 1.5 eV of the Fermi level the density of states, per eV and atom and averaged over about 0.1 eV, is highest (0.66) at −1.45 eV. Within 1.5 eV of the Fermi level it is lowest (0.100) at +1.25 eV."]}, "run_times": {"this_property": ["Our DFT code, r²SCAN single point with density of states (14 atoms, 225 k-points, 1,700-point k-mesh for the density of states): 30 s on 16 vCPUs (AMD EPYC)."]}}